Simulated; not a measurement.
{"material": "amorphous SiO₂/largely crystalline HfO₂ with an oxide layer of 75% Dy and 25% La", "family": "dipole layers between amorphous silica and largely crystalline hafnia", "design": {"dopant": "La", "codopant": "Dy", "share": 75}, "added_cations_1e14_per_cm2": {"Dy": 5.44, "La": 1.81}, "method": "Learned potentials made this structure. NEP89 quenched the two films, and PET-MAD relaxed them, and then, with every mass set to 25 u, melted the middle of the stack at 5000 K, held it at 3200 K for 4.5 ps, cooled it to 1400 K in 9 ps and then to 100 K, and relaxed it. r²SCAN in our DFT code at 500 eV (PAW, Γ point, dipole correction) then relaxed it for up to 12 steps, towards 0.12 eV/Å. Atoms tagged 0 stayed where the potentials put them, and those tagged 2 moved as one body. The undoped stacks' and crystalline oxides' values were calculated beforehand in our DFT code, with the same PAW files. A threshold shift is the vacuum step of a blank, which is the same stack with a layer of HfO₂, less this stack's. The learned potential is poor for open 4f shells, so it melted Y in place of Dy, and only the DFT relaxation tells the two apart. There Dy is trivalent, with its 4f electrons held in the core, so their levels are left out of the gap.", "check_against_measurements": "This method missed its check: for six elements, differences between mean shifts were 0.32 V off, where 0.25 was allowed and predicting no change gives 0.44. That supports a large change's direction, and not its size. The other quantities are unchecked. Measured with Dy alone, in other stacks: about −0.25 V from a 1 nm cap, of which an unknown share reached the interface (Van Elshocht et al., Journal of Vacuum Science and Technology B 27, 209, 2009).", "limits": "There is no silicon channel, gate metal or fixed charge, and the layer was put at the interface by hand. The potentials have no explicit long-range electrostatics. PET-MAD's energies favour large dipoles more than r²SCAN's do, so it probably exaggerates differences between layers. The slab's free faces can set its gap. The melt's height is fixed by an assumed volume for each oxide, which the added thickness mostly repeats.", "note": "This is one small glass. Its step scatters from glass to glass by 0.6 to 1.2 V, depending on the layer, so only the mean of many is a prediction. A state's shares are as our DFT code divides it among the atoms, and another division would give other shares.", "caution": "Some of these results are doubtful; see the notes after them.", "zero_of_the_shifts": "The blank only adds HfO₂ to HfO₂, which should shift nothing, yet its vacuum step lies 0.26 ± 0.05 V from that of the stack with no layer, for an unknown cause. So the zero of these shifts is unsure by about that much, and those from the blank were mostly more negative than the measured ones.", "threshold_shift_of_all_cells_V": {"mean": -0.403, "standard_error": 0.076, "cells": 128, "mean_from_the_stack_with_no_layer": -0.138}, "r2SCAN": {"vacuum_step_hafnia_less_silica_eV": -1.986, "slab_gap_eV": 3.597, "highest_filled_state_shares": {"O": 0.95, "Si": 0.02, "Hf": 0.0, "La": 0.01, "Dy": 0.02}, "lowest_empty_state_shares": {"O": 0.4, "Si": 0.0, "Hf": 0.59, "La": 0.0, "Dy": 0.0}, "threshold_shift_V": 0.306, "largest_force_left_eV_per_angstrom": 0.098, "dopants": {"Dy": {"effective_coordination_number": 5.54, "oxygen_bond_angstrom": 2.28, "share_of_its_oxygens_on_Si": 0.55, "share_of_its_oxygens_on_Hf": 0.59}, "La": {"effective_coordination_number": 5.27, "oxygen_bond_angstrom": 2.39, "share_of_its_oxygens_on_Si": 0.82, "share_of_its_oxygens_on_Hf": 0.18}}, "Si_O_Si_bridges": 38, "oxygens_on_one_Si": 20, "O_O_bonds": 0}, "structure_from_the_learned_potentials": {"cell_angstrom": [10.5, 10.5, 30.0], "elements": "O O Si O O Si O Si Si O O O Si O O O O O O O O O O Si O O O O O Si Si O Si Si O O O O Si O O O O Si Si O Si Si Si O O Si Si O Si O O O Si O O O Si O Si O O Si O O O Si O O Hf O O O Hf O Hf O O O O O O Hf O O Hf O O O O O Hf O Hf O Hf O Hf O Hf Hf O Hf Hf Hf O Hf O O Hf O O Hf O Hf O Hf O O O O O O O O Hf Hf O Hf O O O O Hf O Hf O O O La O Dy O Dy O La O O Dy O O Dy O Dy O O O O Dy", "tags": "10111001000001111011110001100110010111100010001010000010110100100001101012122121121112211211112112221122221222212121212211221221111211122221121211111111111111111111", "positions_angstrom": [[6.785, 6.777, 11.492], [4.267, 9.809, 9.079], [4.097, 0.814, 15.053], [8.3, 2.909, 18.508], [9.112, 10.341, 14.882], [1.011, 0.326, 7.032], [6.202, 9.382, 7.158], [9.818, 10.365, 16.316], [4.406, 6.244, 7.5], [1.91, 1.123, 5.93], [3.037, 5.492, 7.891], [6.726, 3.792, 5.471], [10.164, 8.204, 6.919], [1.067, 6.858, 10.475], [2.644, 7.009, 12.57], [3.225, 9.457, 18.647], [8.481, 3.612, 11.521], [7.624, 4.59, 7.889], [0.692, 8.798, 12.53], [2.571, 1.15, 10.312], [3.744, 0.772, 16.725], [2.922, 10.342, 14.456], [8.337, 10.475, 8.149], [10.288, 6.881, 9.46], [7.386, 8.302, 9.197], [2.056, 3.794, 9.68], [7.917, 9.111, 11.74], [5.408, 3.419, 7.752], [9.9, 5.67, 8.454], [1.674, 7.921, 11.606], [2.603, 3.088, 13.782], [10.489, 1.35, 7.737], [3.357, 1.663, 6.457], [2.01, 2.596, 10.783], [8.288, 2.269, 6.817], [0.444, 2.508, 11.227], [2.79, 2.845, 12.186], [9.451, 1.808, 13.236], [7.688, 7.886, 10.748], [9.252, 4.658, 5.967], [2.946, 2.609, 7.738], [0.332, 9.541, 6.306], [3.839, 2.408, 14.628], [2.288, 4.052, 8.066], [7.985, 3.82, 6.499], [8.599, 2.178, 9.453], [7.53, 2.598, 10.613], [4.647, 9.438, 7.538], [2.778, 10.188, 9.622], [0.233, 6.815, 6.284], [1.908, 10.267, 8.256], [6.268, 4.406, 8.742], [8.918, 1.454, 8.055], [4.84, 5.424, 6.134], [9.85, 3.05, 12.282], [10.433, 8.205, 8.533], [2.34, 6.863, 15.256], [6.416, 3.698, 10.149], [7.622, 9.087, 7.812], [9.087, 6.953, 10.583], [4.16, 0.255, 6.685], [5.475, 5.844, 8.709], [6.946, 2.786, 17.451], [4.175, 7.852, 7.291], [10.364, 5.351, 6.922], [8.543, 8.26, 6.759], [1.026, 4.237, 7.065], [3.07, 6.21, 13.928], [1.335, 2.356, 14.531], [4.233, 2.712, 5.541], [6.903, 1.463, 11.472], [5.255, 3.833, 6.156], [2.989, 4.314, 20.521], [6.786, 0.796, 24.469], [6.994, 9.567, 20.446], [6.789, 4.295, 24.479], [1.535, 0.794, 24.47], [5.699, 0.852, 20.842], [2.83, 9.536, 24.1], [0.788, 9.813, 15.877], [7.03, 2.524, 20.403], [9.556, 2.543, 22.71], [3.033, 0.72, 20.512], [0.441, 0.958, 20.875], [8.219, 4.28, 20.689], [9.228, 7.795, 24.522], [6.834, 6.042, 22.517], [4.36, 4.402, 18.879], [5.746, 6.084, 19.002], [6.831, 9.545, 22.512], [4.542, 7.79, 19.022], [8.589, 5.932, 18.752], [5.766, 7.817, 20.872], [8.251, 0.706, 20.15], [6.835, 2.552, 22.515], [8.224, 8.012, 20.203], [1.9, 6.081, 20.458], [1.583, 6.04, 22.517], [2.833, 2.539, 24.103], [6.787, 7.796, 24.471], [1.86, 5.833, 17.025], [0.555, 4.341, 16.637], [8.082, 9.542, 24.096], [4.303, 9.538, 22.71], [0.169, 0.793, 22.996], [8.083, 2.541, 24.1], [10.228, 1.381, 16.903], [8.083, 6.042, 24.102], [2.832, 6.037, 24.105], [0.168, 7.792, 22.996], [3.976, 7.789, 24.527], [9.711, 4.334, 19.279], [3.981, 4.288, 24.529], [7.643, 5.364, 14.728], [5.417, 7.79, 22.999], [0.618, 2.626, 18.898], [4.305, 6.04, 22.716], [9.909, 0.865, 18.992], [1.535, 7.789, 24.472], [0.172, 4.293, 23.0], [6.018, 4.12, 17.39], [4.392, 0.65, 18.918], [9.228, 0.79, 24.521], [9.554, 9.544, 22.704], [5.623, 3.962, 20.575], [3.976, 0.784, 24.523], [1.585, 2.549, 22.516], [0.664, 5.731, 18.873], [0.438, 4.273, 20.923], [3.367, 2.488, 18.796], [7.239, 6.175, 20.318], [5.422, 4.292, 23.004], [3.312, 4.37, 17.002], [1.948, 2.524, 20.466], [6.082, 1.876, 18.522], [4.308, 2.542, 22.716], [1.581, 9.54, 22.513], [9.231, 4.29, 24.523], [5.417, 0.79, 22.997], [3.189, 6.113, 18.766], [1.928, 9.477, 20.433], [1.538, 4.292, 24.478], [9.055, 9.748, 17.62], [9.556, 6.042, 22.713], [7.347, 0.169, 13.289], [10.063, 4.388, 13.17], [5.796, 5.875, 15.918], [2.462, 9.027, 10.681], [0.722, 0.049, 13.775], [4.603, 7.583, 16.981], [9.384, 3.423, 15.274], [1.271, 7.688, 17.44], [5.766, 9.535, 18.881], [1.994, 2.543, 16.869], [2.497, 4.675, 13.969], [3.085, 7.795, 20.596], [8.135, 5.635, 12.645], [5.537, 0.308, 14.679], [2.755, 8.916, 16.356], [7.488, 2.34, 16.047], [0.586, 9.79, 19.018], [4.646, 6.137, 14.205], [0.522, 7.748, 20.795], [9.973, 7.822, 18.721]]}, "structure_after_r2SCAN": {"cell_angstrom": [10.5, 10.5, 30.0], "elements": "O O Si O O Si O Si Si O O O Si O O O O O O O O O O Si O O O O O Si Si O Si Si O O O O Si O O O O Si Si O Si Si Si O O Si Si O Si O O O Si O O O Si O Si O O Si O O O Si O O Hf O O O Hf O Hf O O O O O O Hf O O Hf O O O O O Hf O Hf O Hf O Hf O Hf Hf O Hf Hf Hf O Hf O O Hf O O Hf O Hf O Hf O O O O O O O O Hf Hf O Hf O O O O Hf O Hf O O O La O Dy O Dy O La O O Dy O O Dy O Dy O O O O Dy", "tags": "10111001000001111011110001100110010111100010001010000010110100100001101012122121121112211211112112221122221222212121212211221221111211122221121211111111111111111111", "positions_angstrom": [[6.83, 6.825, 11.501], [4.267, 9.809, 9.079], [4.241, 0.795, 14.811], [8.496, 3.028, 18.073], [9.326, 10.163, 14.674], [1.011, 0.326, 7.032], [6.202, 9.382, 7.158], [10.034, 10.331, 16.091], [4.406, 6.244, 7.5], [1.91, 1.123, 5.93], [3.037, 5.492, 7.891], [6.726, 3.792, 5.471], [10.164, 8.204, 6.919], [1.102, 6.802, 10.423], [2.886, 6.934, 12.353], [3.525, 9.444, 18.348], [8.53, 3.575, 11.51], [7.624, 4.59, 7.889], [0.802, 8.59, 12.569], [2.64, 1.144, 10.275], [3.86, 0.784, 16.468], [3.064, 10.367, 14.165], [8.337, 10.475, 8.149], [10.288, 6.881, 9.46], [7.386, 8.302, 9.197], [2.054, 3.817, 9.661], [8.025, 9.167, 11.697], [5.408, 3.419, 7.752], [9.9, 5.67, 8.454], [1.771, 7.825, 11.544], [2.796, 3.106, 13.638], [10.489, 1.35, 7.737], [3.357, 1.663, 6.457], [2.056, 2.581, 10.701], [8.288, 2.269, 6.817], [0.495, 2.404, 11.12], [2.878, 2.902, 12.047], [9.6, 1.803, 13.178], [7.713, 7.932, 10.747], [9.252, 4.658, 5.967], [2.946, 2.609, 7.738], [0.332, 9.541, 6.306], [4.079, 2.382, 14.364], [2.288, 4.052, 8.066], [7.985, 3.82, 6.499], [8.599, 2.178, 9.453], [7.533, 2.604, 10.604], [4.647, 9.438, 7.538], [2.785, 10.18, 9.603], [0.233, 6.815, 6.284], [1.908, 10.267, 8.256], [6.268, 4.406, 8.742], [8.918, 1.454, 8.055], [4.84, 5.424, 6.134], [9.951, 3.019, 12.176], [10.433, 8.205, 8.533], [2.662, 6.893, 15.025], [6.449, 3.736, 10.161], [7.622, 9.087, 7.812], [9.114, 6.969, 10.591], [4.16, 0.255, 6.685], [5.475, 5.844, 8.709], [7.138, 2.778, 17.075], [4.175, 7.852, 7.291], [10.364, 5.351, 6.922], [8.543, 8.26, 6.759], [1.026, 4.237, 7.065], [3.362, 6.184, 13.715], [1.542, 2.395, 14.415], [4.233, 2.712, 5.541], [6.873, 1.488, 11.46], [5.255, 3.833, 6.156], [3.311, 4.345, 20.186], [7.136, 0.802, 24.128], [7.315, 9.573, 20.101], [7.139, 4.301, 24.138], [1.884, 0.8, 24.129], [6.011, 0.862, 20.512], [3.18, 9.542, 23.76], [1.04, 9.878, 15.681], [7.331, 2.562, 20.042], [9.906, 2.55, 22.369], [3.339, 0.715, 20.22], [0.764, 0.951, 20.561], [8.568, 4.266, 20.32], [9.577, 7.802, 24.181], [7.184, 6.048, 22.176], [4.613, 4.414, 18.519], [6.063, 6.086, 18.597], [7.18, 9.552, 22.171], [4.87, 7.808, 18.682], [8.891, 5.951, 18.407], [6.089, 7.81, 20.523], [8.54, 0.754, 19.836], [7.185, 2.558, 22.174], [8.528, 8.005, 19.907], [2.236, 6.104, 20.135], [1.932, 6.046, 22.176], [3.182, 2.546, 23.762], [7.136, 7.803, 24.13], [2.066, 5.827, 16.731], [0.645, 4.359, 16.568], [8.432, 9.548, 23.755], [4.652, 9.544, 22.369], [0.518, 0.8, 22.655], [8.433, 2.548, 23.759], [10.359, 1.374, 16.644], [8.433, 6.048, 23.762], [3.181, 6.043, 23.764], [0.518, 7.798, 22.656], [4.326, 7.796, 24.187], [10.046, 4.348, 18.868], [4.33, 4.294, 24.188], [7.955, 5.417, 14.611], [5.766, 7.796, 22.659], [0.905, 2.576, 18.589], [4.655, 6.046, 22.376], [10.208, 0.83, 18.722], [1.884, 7.795, 24.132], [0.521, 4.299, 22.659], [6.168, 4.086, 16.99], [4.672, 0.65, 18.626], [9.577, 0.796, 24.18], [9.904, 9.55, 22.363], [5.96, 4.029, 20.231], [4.325, 0.79, 24.182], [1.935, 2.556, 22.175], [0.957, 5.802, 18.606], [0.766, 4.251, 20.564], [3.665, 2.486, 18.523], [7.539, 6.146, 19.953], [5.772, 4.298, 22.663], [3.43, 4.305, 16.75], [2.26, 2.541, 20.144], [6.341, 1.876, 18.194], [4.657, 2.548, 22.375], [1.931, 9.547, 22.173], [9.58, 4.297, 24.182], [5.766, 0.796, 22.657], [3.485, 6.151, 18.394], [2.256, 9.466, 20.103], [1.888, 4.298, 24.137], [9.299, 9.715, 17.413], [9.905, 6.049, 22.372], [7.494, 0.237, 13.258], [10.258, 4.38, 12.987], [6.112, 5.97, 15.696], [2.425, 9.035, 10.653], [0.881, -0.01, 13.563], [4.931, 7.672, 16.665], [9.555, 3.498, 15.111], [1.526, 7.701, 17.127], [6.072, 9.555, 18.557], [2.175, 2.477, 16.632], [2.718, 4.686, 13.877], [3.421, 7.787, 20.284], [8.277, 5.648, 12.495], [5.653, 0.154, 14.572], [3.006, 8.92, 16.078], [7.629, 2.275, 15.665], [0.912, 9.795, 18.694], [4.937, 6.073, 13.97], [0.853, 7.774, 20.477], [10.263, 7.824, 18.442]]}, "notes_on_the_results": {"known_limit": "Where our DFT code holds a lanthanide's 4f shell in the core, it uses pslibrary's PAW files with an added f projector. That projector was set by agreement with VASP, so a repeat in VASP isn't wholly independent. "}, "run_times": ["melt and quench of 2 cells with the learned potential PET-MAD, 64 runs (164 atoms): 2,496 to 7,906 s each on 4 vCPUs (AMD EPYC, Intel Xeon).", "r²SCAN relaxation in our DFT code, 128 runs (164 atoms): 144 to 1,318 s each on 16 vCPUs (AMD EPYC, Intel Xeon).", "HSE06 single point in our DFT code, 4 runs (164 atoms): 440 to 667 s each on 16 vCPUs (AMD EPYC)."]}